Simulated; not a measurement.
{"formula": "La5GeBi2", "space_group": "Pbam", "property": "plasma frequency and Fermi velocity", "method": {"name": "r²SCAN+rVV10", "program": "The DFT code and BoltzTraP2 26.3.1", "known_error": "In our tests on 28 metals, its plasma frequencies missed the measured ones by 13% in the median and were mostly too high, most of all in the magnets Fe and FeSn, at 1.7 and 2.6 times the measured."}, "notes": ["BoltzTraP2 interpolated the bands from 1232 irreducible k-points. The sums over the Fermi surface are at 300 K, without spin–orbit coupling. The plasma frequency is Drude's, unscreened. All electrons are taken to have one mean free path λ, which isn't calculated. Correlations that make electrons heavier are left out.", "These are the figures of the magnetic order that is given, and can change much with that order."], "caution": "The crystal's structure or ground state is in some doubt; see the notes after the results.", "structure": {"cell": {"a": 8.614, "b": 13.128, "c": 4.677}, "sites": [["La", "2a", 0, 0, 0], ["La", "4g", 0.1363, 0.2935, 0], ["La", "4h", 0.2049, 0.5618, 0.5], ["Ge", "2c", 0, 0.5, 0], ["Bi", "4h", 0.0864, 0.8235, 0.5]], "relaxed_in": "r²SCAN+rVV10", "starting_structure": "a calculated one from the Alexandria database"}, "values": {"plasma_frequency_eV": 1.6, "rms_fermi_velocity_1e5_m_per_s": 1.89, "resistivity_times_mean_free_path_1e-16_ohm_m2": 39.3, "lowest_plasma_frequency_eV": 1.15, "highest_plasma_frequency_eV": 1.96, "resistivity_times_mean_free_path_along_best_axis_1e-16_ohm_m2": 28.8, "resistivity_times_mean_free_path_along_worst_axis_1e-16_ohm_m2": 62.5}, "ground_state": {"method": "r²SCAN+rVV10", "program": "dft", "energy_above_hull_meV_per_atom": 22, "magnetic_order": "antiferromagnetic"}, "notes_on_the_results": {"notes": ["The plasma frequency is 1.96 eV along a, 1.60 along c and 1.15 along b, with a root mean square of 1.60. On their own k-mesh, these sums have 0.91 states per eV and atom at the Fermi level.", "The resistivity times λ is 28.8 × 10⁻¹⁶ Ω m² along a, 39.3 along c and 62.5 along b, with a harmonic mean of 39.3.", "The remaining notes are on the crystal's structure and ground state.", "The crystal lies 22 meV per atom above another structure of this formula, one built by analogy with a form of Ce₅GeBi₂, in space group Pnma.", "DFT often gives a metal weak moments that the real one lacks, so this one's may not be real."]}, "run_times": {"this_property": ["r²SCAN+rVV10 single point with band energies, 10 runs (16 atoms, 180 k-points, spin-polarised): from 2.8 min (bands at 36 k-points) to 13 min (bands at 320 k-points) on 16 vCPUs (Intel Xeon), summing to 80 min.", "BoltzTraP2, band interpolation and Boltzmann transport, 5 runs (16 atoms, 22 bands): from 2 s (195 irreducible k-points) to 11 s (1,232 irreducible k-points) on 4 vCPUs (AMD EPYC), summing to 25 s.", "Together these used 21 vCPU-hours."]}}